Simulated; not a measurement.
{"formula": "NaLiMnSe2", "space_group": "P3m1", "property": "a calculation that gave no result", "of": {"calculation": "magnetocrystalline anisotropy", "settings": {"functional": "r2SCAN", "self-consistent": false}}, "method": {"name": "magnetocrystalline anisotropy, for the crystal as relaxed in r²SCAN", "program": "dft"}, "notes": ["The remaining notes are on the crystal's structure and ground state.", "r²SCAN can choose the wrong magnetic order, or give one to a crystal that really has none."], "caution": "The crystal's structure or ground state is in some doubt; see the notes after the results.", "structure": {"cell": {"a": 4.216, "c": 7.062}, "sites": [["Na", "1a", 0, 0, 0], ["Li", "1b", "1/3", "2/3", 0.3281], ["Mn", "1c", "2/3", "1/3", 0.593], ["Se", "1b", "1/3", "2/3", 0.7143], ["Se", "1c", "2/3", "1/3", 0.2394]], "relaxed_in": "r²SCAN", "starting_structure": "a calculated one, made by putting other elements into a structure from the Materials Project or the Crystallography Open Database and relaxing it with the learned potential PET-OMat"}, "ground_state": {"method": "r²SCAN", "program": "dft", "energy_above_hull_meV_per_atom": 0, "magnetic_order": "antiferromagnetic"}, "notes_on_the_results": {"notes": ["The anisotropy is not settled, since spin–orbit coupling cants the spins or mixes the levels too strongly for second variation to hold. Second variation gives K = 117.45 MJ/m³, which isn't given as a value. Spin–orbit coupling is added to the collinear state by second variation. In r²SCAN the spin moments within atomic spheres are Mn ±4.24, Se2 ±0.04 μB. Without spin–orbit coupling, and on a rough k-mesh, the gap is about 2.4 eV. The finest k-mesh has 192 points, with 233 empty bands and a smearing of 0.05 eV.", "The remaining notes are on the crystal's structure and ground state.", "A non-collinear magnetic order, of which none was calculated, is likely to be lower.", "Without a U, the gap in r²SCAN of a compound with moments on an open d shell can be several times too narrow."]}, "run_times": {"this_calculation": ["r²SCAN single point with force-theorem magnetic anisotropy, 2 runs (20 atoms, 24 k-points, spin-polarised): 87 s and 7.7 min (192-point k-mesh for the non-self-consistent bands) on 16 vCPUs (Intel Xeon).", "pymatgen, Ewald sums of magnetic dipoles: 1 s on 4 vCPUs (AMD EPYC).", "Together these used 2.4 vCPU-hours."]}}